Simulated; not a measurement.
{"formula": "MgCu4Al", "space_group": "F-43m", "property": "optical response and colour of a metal", "method": {"name": "r²SCAN", "program": "dft", "known_error": "In our tests on 21 metals, its reflectance near 633 nm missed the measured one by 4 percentage points in the median, but by 19 to 28 in copper, TiN and AuAl₂, and in an earlier test by 38 in VN."}, "notes": ["The spectrum is that of independent particles, without local fields or spin–orbit coupling. The free electrons' damping isn't calculated, but taken as 0.1 eV. The transitions between bands are smeared by 0.1 eV, and their lifetimes, which would smooth peaks and dips, are left out.", "A reflectance is a flat surface's at normal incidence, and the colour is that of its mirror reflection in daylight. They and ε are means over polarisations. The film is free-standing and has that mean ε, and the sunlight is AM1.5G. The sphere is far smaller than the wavelength, and a value for a range is a mean over photon energy. The dip is the lowest clear local minimum from 390 to 750 nm, and its place is only rough.", "r²SCAN puts the filled d bands of Cu too high, so any transitions from them begin too low, in a true metal by some tenths of an eV.", "The lowest plasmon is taken as the first energy at which ε₁ rises through zero with an ε₂ under 2, or under 5 if that zero is sharp. The strongest peak of energy loss can lie far higher. Over 8 eV ε₁ often grazes zero, so the plasmon can be many eV wide, and another zero could have counted. Its energy hasn't been tested against measurement."], "values": {"unscreened_plasma_energy_of_free_electrons_eV": 7.25, "lowest_plasmon_eV": 13.18, "interband_onset_eV": null, "reflectance_percent": {"450 nm": 59, "550 nm": 68, "633 nm": 68, "650 nm": 66}, "permittivity_at_633_nm": {"ε1": -13, "ε2": 26}, "dip_in_reflectance": {"wavelength_nm": 750, "reflectance_percent": 55}, "interband_ε2": {"0.5 eV": 61, "0.75 eV": 24, "1 eV": 13, "1.25 eV": 9.3, "1.5 eV": 11, "2 eV": 23, "3 eV": 12, "5 eV": 4.9}, "plasmonic_quality_−ε1/ε2_at_633_nm": 0.48, "colour_CIELAB": {"L*": 86, "a*": -1, "b*": 7, "C*": 7}, "sunlight_absorbed_by_an_opaque_piece_percent": 29, "daylight_through_a_10_nm_film_percent": 23, "absorption_of_a_small_sphere_in_water_um2_per_um3": {"400 to 700 nm": 16, "700 to 1350 nm": 5.4}, "mean_interband_ε2_from_800_to_2500_nm": 20}, "structure": {"cell": {"a": 6.841}, "sites": [["Mg", "4a", 0, 0, 0], ["Cu", "16e", 0.6248, 0.6248, 0.6248], ["Al", "4c", 0.25, 0.25, 0.25]], "relaxed_in": "r²SCAN", "starting_structure": "a calculated one from the Alexandria database"}, "ground_state": {"method": "r²SCAN", "program": "dft", "energy_above_hull_meV_per_atom": 57, "magnetic_order": "none"}, "notes_on_the_results": {"notes": ["With the transitions between bands, the lowest plasmon lies at 13.18 eV, where the mean ε₁ rises through zero and ε₂, with the free electrons' part, is 1.0.", "Up to 8 eV, the mean ε₂ of the transitions between bands has a local peak of 28 at 1.9 eV. It is already over 1 at 0.3 eV, the lowest energy that is looked at, so no onset is given. A clear window, in which it stays under 1 just above the plasmon, is looked for only where the plasmon lies under 5 eV.", "Between 0.5 and 5 eV, a small sphere of it in water absorbs with its most prominent peak at 1.54 eV, where its cross-section for each volume is 11 μm² per μm³ and ε is −6.4 + 14i. By 5 eV that cross-section has risen further, to 107. The sphere's plasmon needs ε₁ near −3.5 and a small ε₂."]}, "run_times": {"this_property": ["r²SCAN single point with independent-particle optics (6 atoms, 9×9×9 k-mesh, 72 bands, k·p interpolation between the k-points): 26 s on 4 vCPUs (AMD EPYC)."]}}